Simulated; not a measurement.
{"formula": "AgPdRhF6", "space_group": "P4_2nm", "property": "dielectric response", "method": {"name": "r²SCAN finite displacements for the vibrations and the Born charges, by forces and Berry phases, and HSE06 perturbation theory for the electronic permittivity, at 0 K, in its magnetic order and averaged over that order's domains", "program": "dft", "known_error": "In our tests of this method on magnetic insulators in which HSE06 gave a value, most of them with a U, the electronic permittivity was typically 5% from the measured one (12 crystals, whose mean errors reached 10%), and the static one typically 7% (15, many measured at room temperature, whose mean errors reached 21%), but no tested crystal had a moment on a 4d or 5d metal."}, "notes": ["Perturbation theory here doesn't take r²SCAN with spin, so the electronic permittivity is HSE06's, on the same structure.", "The indices and the reflectance, at normal incidence, hold well below the gap and above the vibrations, and the polarisability is by Clausius and Mossotti's relation. A single permittivity is a mean over directions, and the single index and the reflectance follow from the mean electronic permittivity. The principal indices are listed lowest first, and the birefringence is their spread.", "Tensors have x along a and y in the plane of a and b, and a Born tensor is that of the atom at its site's listed position, with a row for each direction of the field. An element's sites are numbered in the structure's order.", "The listed frequencies are harmonic, at Γ and transverse, with each degenerate set given once, and a negative one is imaginary. Stability away from Γ wasn't calculated.", "The remaining notes are on the crystal's structure and ground state.", "r²SCAN can choose the wrong magnetic order, or give one to a crystal that really has none."], "caution": "Some of these results are doubtful; see the notes after them.", "values": {"static_permittivity": null, "electronic_permittivity": 3.37, "ionic_permittivity": null, "refractive_index": 1.84, "principal_refractive_indices": [1.825, 1.825, 1.86], "birefringence": 0.035, "reflectance_below_the_gap": 0.087, "electronic_polarisability_Å3_per_formula_unit": 13.4, "static_permittivity_tensor": null, "electronic_permittivity_tensor": [[3.33, 0, 0], [0, 3.33, 0], [0, 0, 3.46]], "born_charges_e": [{"site": "Ag", "mean": 1.45, "tensor": [[1.24, 0.11, 0], [0.11, 1.24, 0], [0, 0, 1.85]]}, {"site": "Pd", "mean": 2.64, "tensor": [[2.53, -0.25, 0], [-0.25, 2.53, 0], [0, 0, 2.87]]}, {"site": "Rh", "mean": 2.56, "tensor": [[2.42, -0.67, 0], [-0.67, 2.42, 0], [0, 0, 2.82]]}, {"site": "F1", "mean": -1.01, "tensor": [[-0.58, -0.22, 0.21], [-0.22, -0.58, 0.21], [0.17, 0.17, -1.87]]}, {"site": "F2", "mean": -1.16, "tensor": [[-1.11, -0.69, -0.68], [-0.69, -1.11, -0.68], [-0.54, -0.54, -1.26]]}, {"site": "F3", "mean": -1.15, "tensor": [[-1.41, -0.97, 0.35], [-0.97, -1.41, 0.35], [0.23, 0.23, -0.63]]}], "infrared_active_frequencies_cm-1": [40, 61, 102, 124, 143, 143, 167, 188, 210, 238, 253, 272, 303, 315, 318, 373, 453, 461, 463, 471, 478, 492], "permittivity_that_each_adds": null, "other_optical_frequencies_cm-1": [-40, 54, 105, 150, 159, 170, 177, 185, 188, 324, 341, 368, 466, 487, 504], "highest_polar_longitudinal_frequency_cm-1": 537}, "structure": {"cell": {"a": 5.005, "c": 10.162}, "sites": [["Ag", "2a", 0, 0, 0], ["Pd", "2a", 0, 0, 0.3292], ["Rh", "2a", 0, 0, 0.6656], ["F", "4c", 0.1763, 0.1763, 0.5123], ["F", "4c", 0.1914, 0.1914, 0.8109], ["F", "4c", 0.2184, 0.2184, 0.1719]], "relaxed_in": "r²SCAN", "starting_structure": "a calculated one from the Alexandria database"}, "ground_state": {"method": "r²SCAN", "program": "dft", "energy_above_hull_meV_per_atom": 41, "magnetic_order": "antiferromagnetic"}, "notes_on_the_results": {"notes": ["The static permittivity is too unsure to count as a result. A vibration at Γ is imaginary, at 40i cm⁻¹, so in r²SCAN the crystal would distort, unless zero-point motion or heat holds it. The ions' response holds only at a minimum. Moving the atoms along the vibration at 40i cm⁻¹ would lower the space group to Pnn2. As calculated, the static permittivity would be 6.82 in the plane of a and b and 7.07 along c, with a mean of 6.90.", "The lowest optical vibration's kinetic energy is 100% F, and the highest one's 72% F and 28% Rh.", "By site, the lowest vibration's kinetic energy is 41% F3, 32% F2 and 27% F1.", "Where the gap without exact exchange is narrow or closed, as it is here, HSE06's electronic permittivity can be far off.", "For comparison, the crystal was relaxed again and calculated wholly in PBEsol, with a U of 3.5 eV on Pd. Its volume there is 2.1% smaller, and its space group is Pc. Its gap on the k-mesh is then 0.41 eV. That gives a mean electronic permittivity of 8.83 and a static one of 13.3, with the lowest vibration at 41 cm⁻¹. That relaxation, and any run in PBEsol with phonons or Berry phases, count in this record's times, but not in its values.", "The remaining notes are on the crystal's structure and ground state.", "Without a U, the gap in r²SCAN of a compound with moments on an open d shell can be several times too narrow."]}, "run_times": {"this_property": ["r²SCAN finite-difference Γ-point phonons with their ground state (36 atoms, 72 k-points, spin-polarised): 1.8 h on 16 vCPUs (Intel Xeon).", "r²SCAN single point with Berry-phase polarisation, 55 runs (36 atoms, 128 k-points, spin-polarised): 1.8 to 6.9 min each on 16 vCPUs, summing to 3.9 h.", "HSE06 single point (36 atoms, 24 k-points, spin-polarised): 3.5 min on 16 vCPUs (Intel Xeon).", "HSE06 DFPT permittivity and Born charges with their ground state (36 atoms, 24 k-points, further k-points of its own for the field's response, spin-polarised): 44 min on 32 vCPUs (Intel Xeon).", "PBEsol+U single point, 4 runs (36 atoms, spin-polarised): from 9 s (24 k-points) to 81 s (96 k-points) on 16 vCPUs, summing to 3.2 min.", "PBEsol+U search for the lowest filling of the orbitals (36 atoms, 4 k-points, spin-polarised, light settings): 2.8 min on 4 vCPUs (Intel Xeon).", "PBEsol+U relaxation (36 atoms, 32 k-points, spin-polarised, 8 steps): 1.8 min on 16 vCPUs (Intel Xeon).", "PBEsol+U single point with band energies, 3 runs (36 atoms, 84 k-points, spin-polarised): from 71 s (bands at 20 k-points) to 2.1 min (bands at 95 k-points) on 16 vCPUs (Intel Xeon), summing to 5.2 min.", "PBEsol+U DFPT Γ-point phonons, permittivity and Born charges with their ground state (36 atoms, 84 k-points, further k-points of its own for the field's response, spin-polarised): 26 min on 16 vCPUs (Intel Xeon).", "Together these used 126 vCPU-hours."]}}